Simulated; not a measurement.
{"formula": "Rb5AgPoO2", "space_group": "P4/mmm", "property": "electric field gradients and quadrupole couplings", "method": {"name": "r²SCAN+rVV10", "program": "dft", "known_error": "In our tests on 74 crystals, 83 quadrupole couplings of various elements lay typically 10% from the measured ones, and within 25% four times in five, though small ones can be far off."}, "notes": ["The gradients are for atoms at rest. Vzz is the tensor's principal value of largest size. A coupling is the size of eQVzz/h, for the isotope's tabulated quadrupole moment Q (Stone, IAEA, INDC(NDS)-0833, 2021). A site's number counts its element's sites in the structure's order.", "Spin–orbit coupling is left out, which can move the gradients at and beside Po. In our tests it moved some heavy elements' by next to nothing, and Bi's in Bi₂Se₃ by over half.", "We haven't compared a gradient at Po with measurement, so the known error doesn't cover it.", "The remaining notes are on the crystal's structure and ground state.", "Nearly all the compounds of Po from which the hull is built are copies of like elements' compounds, so a missing competing phase is likelier than usual.", "r²SCAN+rVV10 puts Cu's and Ag's filled d levels too high, so such a compound's gap is typically 0.6 to 1.1 eV too narrow, and can close."], "values": {"sites": {"Rb1": {"Vzz_1e21_V_per_m2": -9.38, "asymmetry": 0.0, "Vzz_axis": "along c (towards a neighbouring O)", "isotope": "87Rb", "quadrupole_coupling_size_MHz": 30.3, "highest_NQR_line_MHz": 15.1}, "Rb2": {"Vzz_1e21_V_per_m2": -12.5, "asymmetry": 0.05, "Vzz_axis": "at right angles to c (towards a neighbouring O)", "isotope": "87Rb", "quadrupole_coupling_size_MHz": 40.3, "highest_NQR_line_MHz": 20.2}, "Ag": {"Vzz_1e21_V_per_m2": -26.4, "asymmetry": 0.0}, "Po": {"Vzz_1e21_V_per_m2": 6.45, "asymmetry": 0.0}, "O": {"Vzz_1e21_V_per_m2": 8.81, "asymmetry": 0.0, "isotope": "17O", "quadrupole_coupling_size_MHz": 5.46, "highest_NQR_line_MHz": 1.64}}}, "structure": {"cell": {"a": 5.646, "c": 9.576}, "sites": [["Rb", "1a", 0, 0, 0], ["Rb", "4i", 0, 0.5, 0.2647], ["Ag", "1b", 0, 0, 0.5], ["Po", "1c", 0.5, 0.5, 0], ["O", "2g", 0, 0, 0.2905]], "relaxed_in": "r²SCAN+rVV10", "starting_structure": "a guess, made by putting other elements into another crystal's structure, with its cell estimated from like compounds, by learned potentials and a fit to DFT's volumes"}, "ground_state": {"method": "r²SCAN+rVV10", "program": "dft", "energy_above_hull_meV_per_atom": 0, "magnetic_order": "none"}, "run_times": {"this_property": ["r²SCAN+rVV10 single point with electric field gradients (9 atoms, 128 k-points): 37 s on 4 vCPUs (Intel Xeon)."]}}